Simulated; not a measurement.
{"formula": "InNbO4", "space_group": "P2/c", "property": "relaxed structure and ground state", "method": {"name": "RPBE", "program": "dft", "in_general": "The crystal is relaxed with density functional theory in a plane-wave PAW code, using RPBE, a GGA functional, with spin. DFT starts from a learned potential's guess (PET-MAD or PET-OMat) where that lies near the starting structure, and from the starting structure too where the guess goes far. A few collinear magnetic orders are tried wherever a moment survives, and the relaxation keeps the starting symmetry unless such an order lowers it. All this is at 0 K, for perfectly ordered crystals, without zero-point energy, spin–orbit coupling, a Hubbard U or long-range dispersion forces."}, "values": {"volume_Å3_per_atom": 12.78, "density_g_per_cm3": 5.89, "formation_energy_eV_per_atom": -2.062, "band_gap_eV": 3.07, "least_direct_gap_eV": 3.22, "magnetic_order": "none"}, "structure": {"cell": {"a": 4.932, "b": 5.937, "c": 5.236, "beta": 91.1}, "sites": [["In", "2e", 0, 0.1809, 0.25], ["Nb", "2f", 0.5, 0.6759, 0.25], ["O", "4g", 0.2416, 0.1236, 0.6004], ["O", "4g", 0.2879, 0.3956, 0.0611]], "relaxed_in": "RPBE", "starting_structure": "a measured one from the Crystallography Open Database", "before_relaxation": {"space_group": "P2/c", "cell": {"a": 4.835, "b": 5.771, "c": 5.144, "beta": 91.13}, "sites": [["In", "2e", 0, 0.1825, 0.25], ["Nb", "2f", 0.5, 0.6779, 0.25], ["O", "4g", 0.24, 0.118, 0.599], ["O", "4g", 0.283, 0.398, 0.062]]}}, "measured": ["Measured at an unlisted temperature: a = 4.835 Å, b = 5.771 Å, c = 5.144 Å and β = 91.13° (Brixner and Chen, Materials Research Bulletin 15, 607, 1980; COD 1524100). The relaxed volume is 6.8% larger. In the measured cell, the relaxed fractional coordinates put every atom within 0.04 Å of its measured place."], "notes_on_the_results": {"notes": ["Relaxed InNbO₄: space group P2/c, 12 atoms in the primitive cell, 12.78 Å³ per atom, 5.89 g/cm³", "Neighbours: In has 6 O (2 at 2.16, 2 at 2.20 and 2 at 2.31 Å) [InO₆ octahedron, angles 77 to 108°]. Nb has 6 O (2 at 1.90, 2 at 2.00 and 2 at 2.19 Å) [NbO₆ octahedron, uneven bonds, angles 74 to 102°]. O1 has 1 Nb at 1.90 Å and 2 In at 2.20 and 2.31 Å. O2 has 2 Nb at 2.00 and 2.19 Å and 1 In at 2.16 Å. The shortest Nb–Nb distance is 3.35 Å, In–In 3.39 Å and In–Nb 3.66 Å.", "Formation energy: −2.062 eV per atom, from tetragonal In (space group I4/mmm), bcc Nb (space group Im-3m) and O₂ molecules.", "Magnetism: no moments survive from a start with parallel spins.", "Band gap (RPBE): 3.07 eV, indirect, from a point near k = (0.32, 0, −0.27) to a point near k = (0.14, 0, 0.49). The least direct gap is 3.22 eV, at the zone-boundary point k = (0, 0.5, 0). Here k is in the reciprocal axes of the conventional cell."]}, "run_times": {"this_calculation": ["RPBE single point, 2 runs (12 atoms): 5 s (72 k-points, spin-polarised) and 9 s (256 k-points) on 4 vCPUs (AMD EPYC).", "RPBE relaxation (12 atoms, 72 k-points, 8 steps): 9 s on 4 vCPUs (AMD EPYC).", "RPBE single point with band energies, 3 runs (12 atoms, 60 k-points): from 5 s (bands at 17 k-points) to 8 s (bands at 128 k-points) on 4 vCPUs (AMD EPYC), summing to 19 s.", "Together these used 2.8 vCPU-minutes."]}}